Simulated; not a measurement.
{"formula": "LiBaTl4", "space_group": "Cmcm", "property": "plasma frequency and Fermi velocity", "method": {"name": "r²SCAN", "program": "The DFT code and BoltzTraP2 26.3.1", "known_error": "In our tests on 28 metals, its plasma frequencies missed the measured ones by 13% in the median and were mostly too high, most of all in the magnets Fe and FeSn, at 1.7 and 2.6 times the measured."}, "notes": ["BoltzTraP2 interpolated the bands from 1960 irreducible k-points. The sums over the Fermi surface are at 300 K, without spin–orbit coupling. The plasma frequency is Drude's, unscreened. All electrons are taken to have one mean free path λ, which isn't calculated. Correlations that make electrons heavier are left out."], "structure": {"cell": {"a": 4.843, "b": 18.396, "c": 7.777}, "sites": [["Li", "4c", 0, 0.2703, 0.25], ["Ba", "4c", 0, 0.6181, 0.25], ["Tl", "4a", 0, 0, 0], ["Tl", "4c", 0, 0.4237, 0.25], ["Tl", "8f", 0, 0.1847, 0.5538]], "relaxed_in": "r²SCAN", "starting_structure": "a calculated one from the Alexandria database"}, "values": {"plasma_frequency_eV": 4.15, "rms_fermi_velocity_1e5_m_per_s": 6.51, "resistivity_times_mean_free_path_1e-16_ohm_m2": 20.0, "lowest_plasma_frequency_eV": 3.67, "highest_plasma_frequency_eV": 4.88, "resistivity_times_mean_free_path_along_best_axis_1e-16_ohm_m2": 15.5, "resistivity_times_mean_free_path_along_worst_axis_1e-16_ohm_m2": 24.2}, "ground_state": {"method": "r²SCAN", "program": "dft", "energy_above_hull_meV_per_atom": 20, "magnetic_order": "none"}, "notes_on_the_results": {"notes": ["The plasma frequency is 4.88 eV along a, 3.80 along c and 3.67 along b, with a root mean square of 4.15. On their own k-mesh, these sums have 0.45 states per eV and atom at the Fermi level.", "The resistivity times λ is 15.5 × 10⁻¹⁶ Ω m² along a, 22.7 along c and 24.2 along b, with a harmonic mean of 20.0."]}, "run_times": {"this_property": ["r²SCAN single point with band energies, 9 runs (12 atoms, 160 k-points): from 4 s (bands at 51 k-points) to 1.7 min (bands at 1,960 k-points) on 16 vCPUs, summing to 4.7 min.", "BoltzTraP2, band interpolation and Boltzmann transport, 5 runs (12 atoms): from 6 s (7 bands, 51 irreducible k-points) to 31 s (8 bands, 1,960 irreducible k-points) on 4 vCPUs (AMD EPYC), summing to 59 s.", "Together these used 79 vCPU-minutes."]}}